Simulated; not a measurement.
{"formula": "BaGd2CoO5", "space_group": "Immm", "property": "magnetic ordering temperature, exchange couplings and magnons", "method": {"name": "r²SCAN+U (U = 2.3 eV on Co) fit to collinear orders' energies, with a classical Monte Carlo", "program": "The DFT code and UppASD 6.0.2", "known_error": "On oxides and fluorides with a U it was mostly too low, and came within a quarter of the measured ordering temperature for 7 of 9 in our first test but only 1 of 11 in a second, where it gave 0.1 to 2 times the measured one, and it was far too high for a ferromagnetic iodide."}, "notes": ["The couplings are from the energies of collinear orders, with the relaxed crystal held. 14 runs were made, in cells of up to 18 atoms. The k-meshes have 32 to 64 points.", "The magnons are from linear spin-wave theory without anisotropy.", "The Curie–Weiss temperature is much rougher than an ordering temperature, and can have the wrong sign where couplings compete.", "A coupling's neighbours are the number of such pairs that an atom of its first site has, on average.", "The model lacks the coupling between spins two steps apart along a row of neighbours that repeats every 3.78 Å. Where other fits of ours had such a coupling, it made 23 of 149 otherwise stable orders unstable, so a spiral isn't ruled out for the crystal.", "With a U the couplings and magnons may still be too strong. Classical spins order too low, which can hide that in the temperature.", "The remaining notes are on the crystal's structure and ground state.", "In our tests on oxides, the gap in r²SCAN with a U missed measured ones by 0.5 eV on average, and was about as often too wide as too narrow.", "r²SCAN+U can choose the wrong magnetic order, or give one to a crystal that really has none."], "caution": "Some of these results are doubtful; see the notes after them.", "structure": {"cell": {"a": 3.779, "b": 5.841, "c": 11.611}, "sites": [["Ba", "2a", 0, 0, 0], ["Gd", "4j", 0.5, 0, 0.2964], ["Co", "2c", 0.5, 0.5, 0], ["O", "2d", 0.5, 0, 0.5], ["O", "8l", 0, 0.242, 0.3512]], "relaxed_in": "r²SCAN+U (U = 2.3 eV on Co)", "starting_structure": "a measured one from the Crystallography Open Database"}, "values": {"neel_temperature_K": 50, "mean_field_temperature_K": 219, "curie_weiss_temperature_K": -20, "model_keeps_the_order": true, "magnon_bandwidth_meV": 45, "fastest_magnon_speed_km_per_s": 1.9, "slowest_magnon_speed_km_per_s": 0.46, "mean_spins_with_what_they_induce_μB": {"Gd": 7.0, "Co": 3.0}, "chief_couplings": [{"pair": "Gd–Co", "distance_Å": 3.03, "neighbours": 2, "spins": "half opposed", "J_meV": -0.6}, {"pair": "Gd–Co", "distance_Å": 4.51, "neighbours": 2, "spins": "parallel", "J_meV": 2.8}, {"pair": "Gd–Gd", "distance_Å": 3.64, "neighbours": 4, "spins": "half opposed", "J_meV": -0.9}, {"pair": "Gd–Gd", "distance_Å": 3.78, "neighbours": 2, "spins": "opposed", "J_meV": -0.26}, {"pair": "Gd–Gd", "distance_Å": 4.73, "neighbours": 1, "spins": "opposed", "J_meV": -0.26}, {"pair": "Co–Co", "distance_Å": 3.78, "neighbours": 2, "spins": "opposed", "J_meV": -27.8}]}, "ground_state": {"method": "r²SCAN+U", "program": "dft", "energy_above_hull_meV_per_atom": 0, "magnetic_order": "antiferromagnetic"}, "notes_on_the_results": {"notes": ["They are fitted to E = −Σ J e·e over pairs of unit vectors, so a positive J favours parallel spins. There are 7 couplings, out to 5.8 Å, which take in those of longer bonds. Of the couplings, 1 is too small to tell from none, and taken as none. The fit misses the energies by 0.09 meV per spin, where those energies span 27 meV per spin.", "All of one atom's couplings add up to: Gd +6.35, Co +66.7 meV. In such a sum each counts as positive where it favours this order. In the model, parallel spins lie 21 meV per spin above this order, with the structure held.", "In the model this order is stable against every small turn, so no spiral, canting or other order lies lower.", "Near its ordering temperature its more weakly coupled spins have lost most of their order, which loosens the ties among the rest. So that temperature is from a second Monte Carlo, on a larger sample that is shaped for the stiffness left there. It is only an estimate, and may be the temperature at which the order spreads across one of that sample's layers.", "With the same couplings, quantum spins that all had one S would have mean-field and Curie–Weiss temperatures (S + 1)/S times as large as these classical ones. But the model's moments differ in size, and if the real spins do too, no such factor holds."]}, "run_times": {"this_property": ["r²SCAN+U single point, 14 runs (spin-polarised): from 14 s (9 atoms, 64 k-points) to 44 s (18 atoms, 32 k-points) on 4 vCPUs (AMD EPYC), summing to 6.5 min.", "UppASD, classical Heisenberg Monte Carlo temperature scan with the model's ground state and spin waves (6 spins and 32 couplings per cell, supercells of some thousands of spins): 15 s on 16 vCPUs (Intel Xeon).", "UppASD, classical Heisenberg Monte Carlo temperature scan on a larger sample (a supercell of some tens of thousands of spins): 1.9 min on 16 vCPUs (AMD EPYC).", "Together these used 60 vCPU-minutes."]}}